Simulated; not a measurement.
{"formula": "MnRh4", "space_group": "I4/m", "property": "magnetic ground state among collinear orders", "method": {"name": "r²SCAN", "program": "dft", "known_error": "On metals of V to Ni other than oxides and halides in our tests, it told rightly whether a magnet has a net moment or is an antiferromagnet in 82 of 96, made strong magnets' net moments 14% too large on average, and gave moments to 13 of 22 that have no magnetic order. Its competing phases and elements may have used one too. Put on one zero, their energies agreed within 0.13 meV per atom in nine of ten, but about one magnetic run in fifty ended in another state."}, "notes": ["The moments are spins alone, and a site's is that within a sphere whose radius is about 0.4 of its atom's shortest bond.", "r²SCAN can give a metal moments that are too large, or that the real one lacks, and can choose the wrong order."], "caution": "Some of these results are doubtful; see the notes after them.", "values": {"magnetic_order": "antiferromagnetic", "kind_of_order_is_decided_in_this_method": true, "net_moment_μB_per_formula_unit": 0.0, "site_moments_μB": {"Mn": [3.74, -3.74]}, "list_of_orders": [{"order": "the ground state's order (spins opposed in none of the Mn–Mn pairs at 3.82 Å, all at 4.65 Å and none at 6.00 Å)", "energy_meV_per_magnetic_atom": -94}, {"order": "spins opposed in all of the Mn–Mn pairs at 3.82 Å, half at 4.65 Å and none at 6.00 Å", "energy_meV_per_magnetic_atom": -63}, {"order": "spins opposed in all of the Mn–Mn pairs at 3.82 Å, half at 4.65 Å and half at 6.00 Å", "energy_meV_per_magnetic_atom": -46}, {"order": "spins opposed in all of the Mn–Mn pairs at 3.82 Å, half at 4.65 Å and all at 6.00 Å", "energy_meV_per_magnetic_atom": -45}, {"order": "parallel spins", "energy_meV_per_magnetic_atom": 0}]}, "structure": {"cell": {"a": 6.003, "c": 3.81}, "sites": [["Mn", "2a", 0, 0, 0], ["Rh", "8h", 0.1987, 0.3976, 0]], "relaxed_in": "r²SCAN", "starting_structure": "a calculated one from the Alexandria database"}, "ground_state": {"method": "r²SCAN", "program": "dft", "energy_above_hull_meV_per_atom": 13}, "notes_on_the_results": {"notes": ["By their coarse meshes of k-points, the list's energies can be several meV off.", "Spins are parallel out to 3.81 Å, and opposed in all of the Mn–Mn pairs at 4.65 Å and in none at 6.00 Å. The spins form alternating (100) layers, 3.0 Å apart.", "This is the lowest state found from six collinear starts. The list's distances and energies, per Mn, are from rougher runs with fewer k-points, on the structure relaxed from parallel spins. With the two compared states relaxed and with the full k-points, this state lies 97 meV per Mn below parallel spins. The list leaves out further states, from −32 up."]}}